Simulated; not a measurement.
{"formula": "NdFe2Ge2", "space_group": "I4/mmm", "property": "phonon-limited electrical resistivity", "method": {"name": "An attempt at harmonic phonons and their coupling to each spin's electrons by linear response in PBEsol, without spin–orbit coupling", "program": "our DFT code", "known_error": "It leaves out magnons and disorder of the spins, and in our tests it gave 0.24 to 0.79 times the measured resistivities of seven magnets that are ordered at 300 K, and Fe's current a polarisation of 21%, against 77% measured in a film (arXiv:2412.20531), but no crystal in those tests has 4f moments."}, "notes": ["It's in PBEsol since we don't run r²SCAN's linear response on magnets.", "The remaining notes are on the crystal's structure and ground state.", "Nd is calculated as trivalent, with its 4f electrons held in the core, so their moment and levels are left out. Its PAW file is pslibrary's, regenerated with an added f projector that was set by agreement with VASP.", "r²SCAN puts the magnetic metals Cr, Fe and Co too low in energy beside many of their compounds, so one that has been made can seem unstable, most of all where that element is among its competing phases.", "r²SCAN can give a metal moments that are too large, or that the real one lacks, and can choose the wrong order."], "structure": {"cell": {"a": 4.008, "c": 10.932}, "sites": [["Nd", "2a", 0, 0, 0], ["Fe", "4d", 0, 0.5, 0.25], ["Ge", "4e", 0, 0, 0.3822]], "relaxed_in": "r²SCAN", "starting_structure": "a calculated one from the Materials Project"}, "values": {"resistivity_300K_microohm_cm": null}, "ground_state": {"method": "r²SCAN", "program": "our DFT code", "energy_above_hull_meV_per_atom": 6, "magnetic_order_without_4f_moments": "ferromagnetic"}, "notes_on_the_results": {"notes": ["No value is given. PBEsol loses its moments, so the response would be of another state than the ground state's. Either state may be the real one."]}, "run_times": {"this_property": ["Our DFT code, PBEsol single point, 3 runs (5 atoms): from 9 s (128 k-points, spin-polarised) to 58 s (1,125 k-points, spin-polarised) on 4 vCPUs (Intel Xeon), summing to 78 s.", "Our DFT code, PBEsol relaxation, 2 runs (5 atoms, 512 k-points): 11 s (2 steps) and 3.4 min (spin-polarised, 13 steps) on 4 vCPUs (Intel Xeon).", "Together these used 19 vCPU-minutes."]}}